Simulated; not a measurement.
{"formula": "CaSn3Cl8", "space_group": "R-3m", "property": "effective masses", "method": {"name": "r²SCAN+rVV10 without spin–orbit coupling or phonons, as the bare bands' conductivity masses, averaged over each edge's carriers at 300 K", "program": "The DFT code and BoltzTraP2 26.3.1", "known_error": "In our tests against HSE06 with spin–orbit coupling, r²SCAN's mean masses were 8% off for the electrons of 12 semiconductors and 13% off for the holes of nine, which were mostly too light."}, "notes": ["A carrier's mass is the harmonic mean over directions.", "The distance to the next band is the least at one k-point, among the states within 0.1 eV of the edge.", "Spin–orbit coupling on its heavy atoms can change the masses markedly.", "Coordinates of k are in the reciprocal axes of the conventional cell.", "The remaining notes are on the crystal's structure and ground state.", "The gap of a halide in r²SCAN+rVV10 is typically 25 to 35% too narrow, by our tests."], "structure": {"cell": {"a": 8.541, "c": 16.28}, "sites": [["Ca", "3a", 0, 0, 0], ["Sn", "9e", 0.5, 0, 0], ["Cl", "6c", 0, 0, 0.2461], ["Cl", "18h", 0.1612, 0.8388, 0.0851]], "relaxed_in": "r²SCAN+rVV10", "starting_structure": "a calculated one from the Alexandria database"}, "values": {"electron_mass_mₑ": 0.84, "electron_masses_by_direction_mₑ": {"in the ab plane": 0.59, "along c": 5.1}, "electron_density_of_states_mass_mₑ": 1.2, "effective_density_of_conduction_states_at_300_K_per_cm3": 3.1e+19, "conduction_bottom_at": "Γ", "distance_to_the_next_conduction_band_eV": 0.65, "hole_mass_mₑ": 1.9, "hole_masses_by_direction_mₑ": {"in the ab plane": 1.6, "along c": 3.1}, "hole_density_of_states_mass_mₑ": 5.1, "effective_density_of_valence_states_at_300_K_per_cm3": 2.9e+20, "valence_top_at": "zone-boundary point k = (0, 0.5, 1)", "distance_to_the_next_valence_band_eV": 0.11}, "ground_state": {"method": "r²SCAN+rVV10", "program": "dft", "energy_above_hull_meV_per_atom": 73, "magnetic_order": "none"}, "run_times": {"this_property": ["r²SCAN+rVV10 single point with band energies (12 atoms, 32 k-points, bands at 26 k-points): 18 s on 4 vCPUs (Intel Xeon).", "r²SCAN+rVV10 single point with band energies, 4 runs (12 atoms, 32 k-points): from 11 s (bands at 174 k-points) to 17 s (bands at 320 k-points) on 16 vCPUs, summing to 53 s.", "BoltzTraP2, band interpolation and Boltzmann transport (12 atoms, 4 bands, 412 irreducible k-points): 3 s on 4 vCPUs (AMD EPYC).", "Together these used 16 vCPU-minutes."]}}